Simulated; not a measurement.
{"formula": "BaZrV2O8", "space_group": "C2/m", "property": "band gap", "method": {"name": "HSE06, without phonons or spin–orbit coupling, but for the values that name the coupling", "program": "dft"}, "notes": ["HSE06's band edges were sought on its k-mesh, at points where the ground state's bands lie at or near their edges, and where its own levels pointed to a narrower gap. So a place that symmetry doesn't fix is usually taken from those bands, and is only rough.", "Coordinates of k are in the reciprocal axes of the conventional cell."], "values": {"band_gap_eV": 4.55, "gap_type": "indirect", "valence_top_at": "near k = (0.17, 0, −0.37)", "conduction_bottom_at": "Γ", "least_direct_gap_eV": 4.62, "least_direct_gap_at": "Γ", "band_gap_with_spin_orbit_eV": 4.55}, "structure": {"cell": {"a": 8.896, "b": 5.722, "c": 7.77, "beta": 92.94}, "sites": [["Ba", "2a", 0, 0, 0], ["Zr", "2c", 0, 0, 0.5], ["V", "4i", 0.3697, 0, 0.7194], ["O", "4i", 0.2276, 0, 0.565], ["O", "4i", 0.3062, 0, 0.9157], ["O", "8j", 0.024, 0.2472, 0.3037]], "relaxed_in": "r²SCAN", "starting_structure": "a calculated one from the Open Quantum Materials Database"}, "ground_state": {"method": "r²SCAN", "program": "dft", "energy_above_hull_meV_per_atom": 0, "band_gap_eV": 3.44, "magnetic_order": "none"}, "notes_on_the_results": {"notes": ["Spin–orbit coupling doesn't change the gap in r²SCAN on this structure, and so is taken not to change HSE06's."], "on_the_method": {"known_error": "In our tests on 35 oxides of early transition metals to which it gave over 4 eV, HSE06's gap was always wider than the measured one, mostly an edge of absorption, by 1.0 eV on average."}}, "run_times": {"this_property": ["HSE06 single point with band energies (12 atoms, 30 k-points, bands at 7 k-points): 14 s on 16 vCPUs (AMD EPYC).", "r²SCAN+SOC single point with band energies (12 atoms, 48 k-points, with a search for the band edges over many further k-points): 10 s on 16 vCPUs (AMD EPYC).", "Together these used 6.4 vCPU-minutes.", "Of these, the runs added for a study of the band edges with spin–orbit coupling (methods run: r²SCAN+SOC) used 2.7 vCPU-minutes.", "A calculation may also rest on runs that weren't added for it."]}}